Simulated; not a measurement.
{"formula": "Rb2ZrCl8", "space_group": "C2/m", "property": "refractive index and optical absorption", "method": {"name": "r²SCAN+rVV10 by independent particles, moved to HSE06's gap, without excitons, local fields, phonons or spin–orbit coupling", "program": "dft", "known_error": "In our tests on 54 crystals with direct gaps over 1.2 eV, it missed the refractive index measured below the gap by 3% on average, while Abbe numbers were about a quarter too high, and absorption near the edge was often only half the measured."}, "notes": ["The onsets rest on HSE06's gap, which is too narrow in such halides, and leave out excitons, which lower a real edge and so take back part of that error. In our tests on five, that gap lay from 1.5 eV under the measured edge of absorption to 0.3 above it.", "Coordinates of k are in the reciprocal axes of the conventional cell.", "The remaining notes are on the crystal's structure and ground state.", "The gap of a halide in r²SCAN+rVV10 is typically 25 to 35% too narrow, by our tests."], "caution": "The crystal's structure or ground state is in some doubt; see the notes after the results.", "structure": {"cell": {"a": 10.531, "b": 8.873, "c": 8.08, "beta": 113.04}, "sites": [["Rb", "4i", 0.2361, 0, 0.6227], ["Zr", "2a", 0, 0, 0], ["Cl", "4i", 0.2383, 0, 0.0141], ["Cl", "4i", 0.4234, 0, 0.3721], ["Cl", "8j", 0.0641, 0.1925, 0.242]], "relaxed_in": "r²SCAN+rVV10", "starting_structure": "a calculated one from the Alexandria database"}, "values": {"refractive_index_at_long_wavelengths": 1.75, "electronic_permittivity": 3.06, "refractive_index_at_589_nm": 1.8, "refractive_index_at_589_nm_by_polarisation": {"along b": 1.68, "at 22° from a": 1.69, "at 45° from c": 2.01}, "birefringence_at_long_wavelengths": 0.278, "birefringence_at_589_nm": 0.33, "abbe_number": 21, "onset_of_direct_absorption_at_1_per_μm_eV": 4.35, "onset_above_band_gap_eV": 0.19, "onset_of_direct_absorption_at_10_per_μm_eV": 4.51, "direct_absorption_at_589_nm_per_μm": 0, "efficiency_of_an_ideal_solar_cell_0.5_μm_thick_by_direct_absorption_percent": 0.0}, "ground_state": {"method": "r²SCAN+rVV10", "program": "dft", "energy_above_hull_meV_per_atom": 70, "magnetic_order": "none"}, "notes_on_the_results": {"notes": ["Every transition is moved up by 1.11 eV, which makes the least direct gap 4.19 eV, as in HSE06. The band gap in HSE06 is 4.17 eV, and without phonons nothing is absorbed between the two.", "The transition across r²SCAN+rVV10's least direct gap, at the zone-boundary point k = (0, 0, 0.5), is weak: its Kane energy 2|p|²/m is 0.02 eV, as a mean over polarisations. The first transition at that point whose mean Kane energy is 1 eV or more lies 0.64 eV higher.", "Some polarisation reaches 1 per μm at 4.33 eV, and at 5.02 eV all of them do, a spread of 0.69 eV. The first polarisation lies at 46° from c and the last along b, 90° apart.", "Up to 11 eV, the mean ε₂, smoothed by 0.1 eV, has 5 peaks, of which the lowest in energy and the most prominent are 4.6 at 4.8 eV, 4.7 at 6.1 eV, 2.8 at 8.3 eV and 4.3 at 9.3 eV.", "The remaining notes are on the crystal's structure and ground state.", "The crystal's relaxation moved far from the starting structure."]}, "run_times": {"this_property": ["HSE06 single point with band energies (11 atoms, 18 k-points, bands at 4 k-points): 17 s on 16 vCPUs (Intel Xeon).", "r²SCAN+rVV10 single point with independent-particle optics (11 atoms, 48 k-points, 109 bands, k·p interpolation between the k-points): 42 s on 4 vCPUs (Intel Xeon).", "r²SCAN+rVV10 single point with independent-particle optics (11 atoms, 48 k-points, 1 k-point for the optics, 31 empty bands): 34 s on 4 vCPUs (Intel Xeon).", "Together these used 9.6 vCPU-minutes."]}}